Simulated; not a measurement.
{"formula": "SrNi2In5", "space_group": "Immm", "property": "optical response and colour of a metal", "method": {"name": "r²SCAN", "program": "dft", "known_error": "In our tests on 21 metals, its reflectance near 633 nm missed the measured one by 4 percentage points in the median, but by 19 to 28 in copper, TiN and AuAl₂, and in an earlier test by 38 in VN."}, "notes": ["The spectrum is that of independent particles, without local fields or spin–orbit coupling. The free electrons' damping isn't calculated, but taken as 0.1 eV. The transitions between bands are smeared by 0.1 eV, and their lifetimes, which would smooth peaks and dips, are left out.", "A reflectance is a flat surface's at normal incidence, and the colour is that of its mirror reflection in daylight. They and ε are means over polarisations. The film is free-standing and has that mean ε, and the sunlight is AM1.5G. The sphere is far smaller than the wavelength, and a value for a range is a mean over photon energy. The dip is the lowest clear local minimum from 390 to 750 nm, and its place is only rough.", "The lowest plasmon is taken as the first energy at which ε₁ rises through zero with an ε₂ under 2, or under 5 if that zero is sharp. The strongest peak of energy loss can lie far higher. Over 8 eV ε₁ often grazes zero, so the plasmon can be many eV wide, and another zero could have counted. Its energy hasn't been tested against measurement."], "values": {"unscreened_plasma_energy_of_free_electrons_eV": 4.4, "least_unscreened_plasma_energy_over_polarisations_eV": 3.93, "polarisation_of_plasmon_and_onset": "along a", "lowest_plasmon_eV": 11.61, "interband_onset_eV": null, "reflectance_percent": {"450 nm": 57, "550 nm": 52, "633 nm": 57, "650 nm": 58}, "permittivity_at_633_nm": {"ε1": -4.8, "ε2": 17}, "dip_in_reflectance": {"wavelength_nm": 520, "reflectance_percent": 52}, "interband_ε2": {"0.5 eV": 38, "0.75 eV": 43, "1 eV": 47, "1.25 eV": 38, "1.5 eV": 28, "2 eV": 17, "3 eV": 16, "5 eV": 6.2}, "plasmonic_quality_−ε1/ε2_at_633_nm": 0.28, "colour_CIELAB": {"L*": 78, "a*": 4, "b*": -2, "C*": 5}, "sunlight_absorbed_by_an_opaque_piece_percent": 38, "daylight_through_a_10_nm_film_percent": 26, "width_of_hyperbolic_range_eV": 0.0, "absorption_of_a_small_sphere_in_water_um2_per_um3": {"400 to 700 nm": 15, "700 to 1350 nm": 4.6}, "mean_interband_ε2_from_800_to_2500_nm": 40}, "structure": {"cell": {"a": 4.336, "b": 7.605, "c": 10.721}, "sites": [["Sr", "2a", 0, 0, 0], ["Ni", "4j", 0.5, 0, 0.2677], ["In", "2d", 0.5, 0, 0.5], ["In", "8l", 0, 0.1981, 0.3419]], "relaxed_in": "r²SCAN", "starting_structure": "a calculated one from the Alexandria database"}, "ground_state": {"method": "r²SCAN", "program": "dft", "energy_above_hull_meV_per_atom": 39, "magnetic_order": "none"}, "notes_on_the_results": {"notes": ["The free electrons' plasma energy is 4.40 eV (4.9 along a, 3.9 along b and 4.3 along c). The plasmon is given for light polarised along a, where the crystal conducts best. That polarisation's ε₁ first rises through zero at 0.80 eV, but with an ε₂ of 49 that is too damped to count as a plasmon. The lowest zero that is sharp, or has little loss, is the plasmon at 11.61 eV.", "Up to 8 eV, the mean ε₂ of the transitions between bands has a local peak of 50 at 0.9 eV. For light polarised along a, the ε₂ of the transitions between bands is already over 1 at 0.3 eV, the lowest energy that is looked at, so no onset is given. A clear window, in which it stays under 1 just above the plasmon, is looked for only where the plasmon lies under 5 eV.", "At 633 nm, depending on the polarisation, it reflects 53% along a, 55% along b and 63% along c, a contrast of 10 points.", "The absorption of a small sphere of it in water has no strong, clear peak between 0.5 and 5 eV, but rises to 85 μm² per μm³ by 5 eV. The sphere's plasmon needs ε₁ near −3.5 and a small ε₂.", "From 0.60 eV to 1.23 eV, ε₁ is negative for one polarisation and positive for another, and that is the widest of several such stretches. But to count as hyperbolic it has to be larger in size than ε₂ in both, and no such range is 0.05 eV wide. Within that stretch it comes nearest at 1.01 eV, where ε is −16 + 50i along a, −13 + 51i along b and 16 + 46i along c."]}, "run_times": {"this_property": ["r²SCAN single point with independent-particle optics (8 atoms, 320 k-points, 80-point k-mesh for the optics, 123 bands, k·p interpolation between the k-points): 74 s on 4 vCPUs (AMD EPYC)."]}}